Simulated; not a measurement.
{"material": "amorphous Tm₂O₃ on GaN", "family": "amorphous insulators on GaN and silicon carbide", "design": {"channel": "GaN", "host": "Tm", "guest": null, "share": 0.5, "nitrogen": 0}, "what": "one periodic stack of amorphous Tm₂O₃ and GaN(0001), with two interfaces", "formula": "Ga120Tm42H18N120O72", "method": "Quenched from the melt with the learned potential PET-MAD, and partly relaxed in r²SCAN (our DFT code) with the channel's inner planes held. The barriers use this stack's line-up, HSE06 edges for the channel, and dielectric-dependent PBE0 edges for the vibrating glass. The channel is two mirrored halves, whose backs are capped with hydrogen and face each other across a gap.", "check_against_measurements": {"summary": "Barriers for holes were compared with 18 photoemission values from three groups, mostly of simple oxides on GaN. A change of insulator within one group's values was 0.63 eV off, against 1.03 eV for predicting no change, but among the metal oxides alone it was hardly better than predicting no change. Barriers for electrons failed the same check (1.6 eV off, no better than no change), and oxynitrides, the interface's own dipole and the other properties are unchecked.", "properties": {"barrier for holes": {"bar": "missed, with an error in a change of 0.63 eV, where 0.5 was allowed and predicting no change gives 1.03", "least_change_taken_as_resolved": "0.65 eV"}}, "failed": {"barrier for electrons": "an error in a change of 1.63 eV, against a bar of 0.50 and 1.60 for predicting no change"}}, "known_limit": "Against 12 measured cases on GaN and SiC, ten of this method's conduction edges were within about 0.8 eV, as often high as low. MgO's was about 3 eV too low, and that of an oxide of Al and Ti 1.5 eV too high. So a change in the barrier for electrons between insulators was no better than predicting none. Where our DFT code holds a lanthanide's 4f shell in the core, it uses pslibrary's PAW files with an added f projector. That projector was set by agreement with VASP, so a repeat in VASP isn't wholly independent.", "caveats": ["The learned potential treated Tm as Lu. DFT has Tm with its 4f shell in the core, so the edges leave out any 4f levels.", "By our own rule, a cell is partly crystallised if its cations' strongest Bragg peak is over half a perfect crystal's. Glassy ones have 0.15 to 0.4 of it, and some lie between.", "The hybrid's gaps of these glasses can miss those of real films by about 2 eV either way. Silica's is 9.9 eV against a measured 8.9 (Afanas'ev and Stesmans, 2000), and MgO's barriers on GaN are 2.3 eV for holes and 0.1 for electrons, against a measured 1.2 and 2.8 (Supardan and colleagues, 2019)."], "quench_ps": 13.8, "partly_crystallised": false, "strongest_bragg_peak_of_the_cations": 0.228, "barriers_ev": {"electrons": 1.386, "holes": 1.12}, "r2scan_gap_at_one_k_point_ev": 2.206, "largest_force_left_ev_angstrom": 0.077, "structure_from_learned_potential": {"lattice_angstrom": [[9.567, 5.524, 0.0], [-9.567, 5.524, 0.0], [0.0, 0.0, 45.496]], "sites_fractional": [["Ga", 0.0009, 0.5071, 0.6165], ["Ga", 0.1697, 0.841, 0.6166], ["Ga", 0.9989, 0.0023, 0.6173], ["Ga", 0.1687, 0.3363, 0.6165], ["Ga", 0.3346, 0.668, 0.6086], ["Ga", 0.3388, 0.1685, 0.6137], ["Ga", 0.5043, 0.5004, 0.6166], ["Ga", 0.6666, 0.8302, 0.6179], ["Ga", 0.4993, 0.0001, 0.6175], ["Ga", 0.6698, 0.3344, 0.6174], ["Ga", 0.8359, 0.6701, 0.6176], ["Ga", 0.8326, 0.1674, 0.6168], ["N", 0.1687, 0.6715, 0.6024], ["N", 0.336, 0.9997, 0.6012], ["N", 0.1672, 0.1689, 0.6028], ["N", 0.337, 0.5013, 0.6021], ["N", 0.5032, 0.8337, 0.6025], ["N", 0.5053, 0.337, 0.6017], ["N", 0.6684, 0.6672, 0.6027], ["N", 0.8315, 0.0004, 0.6034], ["N", 0.6679, 0.1671, 0.6027], ["N", 0.8342, 0.5029, 0.6028], ["N", 0.0004, 0.8371, 0.6026], ["N", 0.9997, 0.3366, 0.6035], ["Ga", 0.1651, 0.6674, 0.5587], ["Ga", 0.3338, 0.9995, 0.5591], ["Ga", 0.1661, 0.1663, 0.5596], ["Ga", 0.3341, 0.4983, 0.5586], ["Ga", 0.5029, 0.8357, 0.559], ["Ga", 0.5015, 0.3341, 0.5592], ["Ga", 0.6673, 0.6669, 0.5599], ["Ga", 0.8333, 0.0001, 0.56], ["Ga", 0.6669, 0.1671, 0.5599], ["Ga", 0.8326, 0.5002, 0.5599], ["Ga", 0.9995, 0.8338, 0.5598], ["Ga", 0.9994, 0.3335, 0.56], ["N", 0.0, 0.5, 0.5456], ["N", 0.1667, 0.8333, 0.5456], ["N", 0.0, 0.0, 0.5456], ["N", 0.1667, 0.3333, 0.5456], ["N", 0.3333, 0.6667, 0.5456], ["N", 0.3333, 0.1667, 0.5456], ["N", 0.5, 0.5, 0.5456], ["N", 0.6667, 0.8333, 0.5456], ["N", 0.5, 0.0, 0.5456], ["N", 0.6667, 0.3333, 0.5456], ["N", 0.8333, 0.6667, 0.5456], ["N", 0.8333, 0.1667, 0.5456], ["Ga", 0.0, 0.5, 0.5025], ["Ga", 0.1667, 0.8333, 0.5025], ["Ga", 0.0, 0.0, 0.5025], ["Ga", 0.1667, 0.3333, 0.5025], ["Ga", 0.3333, 0.6667, 0.5025], ["Ga", 0.3333, 0.1667, 0.5025], ["Ga", 0.5, 0.5, 0.5025], ["Ga", 0.6667, 0.8333, 0.5025], ["Ga", 0.5, 0.0, 0.5025], ["Ga", 0.6667, 0.3333, 0.5025], ["Ga", 0.8333, 0.6667, 0.5025], ["Ga", 0.8333, 0.1667, 0.5025], ["N", 0.1667, 0.6667, 0.4885], ["N", 0.3333, 1.0, 0.4885], ["N", 0.1667, 0.1667, 0.4885], ["N", 0.3333, 0.5, 0.4885], ["N", 0.5, 0.8333, 0.4885], ["N", 0.5, 0.3333, 0.4885], ["N", 0.6667, 0.6667, 0.4885], ["N", 0.8333, 1.0, 0.4885], ["N", 0.6667, 0.1667, 0.4885], ["N", 0.8333, 0.5, 0.4885], ["N", 0.0, 0.8333, 0.4885], ["N", 1.0, 0.3333, 0.4885], ["Ga", 0.1667, 0.6667, 0.4454], ["Ga", 0.3333, 1.0, 0.4454], ["Ga", 0.1667, 0.1667, 0.4454], ["Ga", 0.3333, 0.5, 0.4454], ["Ga", 0.5, 0.8333, 0.4454], ["Ga", 0.5, 0.3333, 0.4454], ["Ga", 0.6667, 0.6667, 0.4454], ["Ga", 0.8333, 1.0, 0.4454], ["Ga", 0.6667, 0.1667, 0.4454], ["Ga", 0.8333, 0.5, 0.4454], ["Ga", 0.0, 0.8333, 0.4454], ["Ga", 1.0, 0.3333, 0.4454], ["N", 0.0, 0.5, 0.4314], ["N", 0.1667, 0.8333, 0.4314], ["N", 0.0, 0.0, 0.4314], ["N", 0.1667, 0.3333, 0.4314], ["N", 0.3333, 0.6667, 0.4314], ["N", 0.3333, 0.1667, 0.4314], ["N", 0.5, 0.5, 0.4314], ["N", 0.6667, 0.8333, 0.4314], ["N", 0.5, 0.0, 0.4314], ["N", 0.6667, 0.3333, 0.4314], ["N", 0.8333, 0.6667, 0.4314], ["N", 0.8333, 0.1667, 0.4314], ["Ga", 0.0, 0.5, 0.3884], ["Ga", 0.1667, 0.8333, 0.3884], ["Ga", 0.0, 0.0, 0.3884], ["Ga", 0.1667, 0.3333, 0.3884], ["Ga", 0.3333, 0.6667, 0.3884], ["Ga", 0.3333, 0.1667, 0.3884], ["Ga", 0.5, 0.5, 0.3884], ["Ga", 0.6667, 0.8333, 0.3884], ["Ga", 0.5, 0.0, 0.3884], ["Ga", 0.6667, 0.3333, 0.3884], ["Ga", 0.8333, 0.6667, 0.3884], ["Ga", 0.8333, 0.1667, 0.3884], ["N", 0.1667, 0.6667, 0.3743], ["N", 0.3333, 1.0, 0.3743], ["N", 0.1667, 0.1667, 0.3743], ["N", 0.3333, 0.5, 0.3743], ["N", 0.5, 0.8333, 0.3743], ["N", 0.5, 0.3333, 0.3743], ["N", 0.6667, 0.6667, 0.3743], ["N", 0.8333, 1.0, 0.3743], ["N", 0.6667, 0.1667, 0.3743], ["N", 0.8333, 0.5, 0.3743], ["N", 0.0, 0.8333, 0.3743], ["N", 1.0, 0.3333, 0.3743], ["H", 0.3333, 1.0, 0.3519], ["H", 0.1667, 0.1667, 0.3519], ["H", 0.3333, 0.5, 0.3519], ["H", 0.5, 0.8333, 0.3519], ["H", 0.6667, 0.6667, 0.3519], ["H", 0.6667, 0.1667, 0.3519], ["H", 0.8333, 0.5, 0.3519], ["H", 0.0, 0.8333, 0.3519], ["H", 1.0, 0.3333, 0.3519], ["Ga", 0.0006, 0.5008, 0.0004], ["Ga", 0.162, 0.8318, 0.0017], ["Ga", 0.9948, 0.9962, 0.9991], ["Ga", 0.1611, 0.3314, 0.9984], ["Ga", 0.3331, 0.6665, 0.0007], ["Ga", 0.3261, 0.1668, 1.0], ["Ga", 0.4966, 0.4994, 0.0005], ["Ga", 0.6644, 0.8301, 0.0006], ["Ga", 0.4937, 0.0005, 0.0012], ["Ga", 0.67, 0.3319, 0.001], ["Ga", 0.827, 0.662, 0.0002], ["Ga", 0.8271, 0.1593, 0.9992], ["N", 0.1661, 0.667, 0.0146], ["N", 0.3272, 0.001, 0.0144], ["N", 0.1607, 0.1655, 0.0137], ["N", 0.3288, 0.4964, 0.0139], ["N", 0.4983, 0.8343, 0.0142], ["N", 0.499, 0.3315, 0.0129], ["N", 0.6617, 0.6633, 0.0148], ["N", 0.8306, 0.9973, 0.0141], ["N", 0.6641, 0.1638, 0.0146], ["N", 0.8335, 0.4996, 0.0145], ["N", 0.9945, 0.8301, 0.0142], ["N", 0.9942, 0.3292, 0.0132], ["Ga", 0.1667, 0.6666, 0.0574], ["Ga", 0.3327, 0.0004, 0.0574], ["Ga", 0.1656, 0.1666, 0.0567], ["Ga", 0.3325, 0.4991, 0.0569], ["Ga", 0.5001, 0.8335, 0.0571], ["Ga", 0.5, 0.3331, 0.0567], ["Ga", 0.6662, 0.6664, 0.0574], ["Ga", 0.8334, 1.0, 0.0569], ["Ga", 0.667, 0.1663, 0.0573], ["Ga", 0.8338, 0.5004, 0.0573], ["Ga", 0.9991, 0.8332, 0.0571], ["Ga", 0.9994, 0.3325, 0.0565], ["N", 0.0, 0.5, 0.0712], ["N", 0.1667, 0.8333, 0.0712], ["N", 0.0, 0.0, 0.0712], ["N", 0.1667, 0.3333, 0.0712], ["N", 0.3333, 0.6667, 0.0712], ["N", 0.3333, 0.1667, 0.0712], ["N", 0.5, 0.5, 0.0712], ["N", 0.6667, 0.8333, 0.0712], ["N", 0.5, 0.0, 0.0712], ["N", 0.6667, 0.3333, 0.0712], ["N", 0.8333, 0.6667, 0.0712], ["N", 0.8333, 0.1667, 0.0712], ["Ga", 0.0, 0.5, 0.1142], ["Ga", 0.1667, 0.8333, 0.1142], ["Ga", 0.0, 0.0, 0.1142], ["Ga", 0.1667, 0.3333, 0.1142], ["Ga", 0.3333, 0.6667, 0.1142], ["Ga", 0.3333, 0.1667, 0.1142], ["Ga", 0.5, 0.5, 0.1142], ["Ga", 0.6667, 0.8333, 0.1142], ["Ga", 0.5, 0.0, 0.1142], ["Ga", 0.6667, 0.3333, 0.1142], ["Ga", 0.8333, 0.6667, 0.1142], ["Ga", 0.8333, 0.1667, 0.1142], ["N", 0.1667, 0.6667, 0.1282], ["N", 0.3333, 1.0, 0.1282], ["N", 0.1667, 0.1667, 0.1282], ["N", 0.3333, 0.5, 0.1282], ["N", 0.5, 0.8333, 0.1282], ["N", 0.5, 0.3333, 0.1282], ["N", 0.6667, 0.6667, 0.1282], ["N", 0.8333, 1.0, 0.1282], ["N", 0.6667, 0.1667, 0.1282], ["N", 0.8333, 0.5, 0.1282], ["N", 0.0, 0.8333, 0.1282], ["N", 1.0, 0.3333, 0.1282], ["Ga", 0.1667, 0.6667, 0.1713], ["Ga", 0.3333, 1.0, 0.1713], ["Ga", 0.1667, 0.1667, 0.1713], ["Ga", 0.3333, 0.5, 0.1713], ["Ga", 0.5, 0.8333, 0.1713], ["Ga", 0.5, 0.3333, 0.1713], ["Ga", 0.6667, 0.6667, 0.1713], ["Ga", 0.8333, 1.0, 0.1713], ["Ga", 0.6667, 0.1667, 0.1713], ["Ga", 0.8333, 0.5, 0.1713], ["Ga", 0.0, 0.8333, 0.1713], ["Ga", 1.0, 0.3333, 0.1713], ["N", 0.0, 0.5, 0.1853], ["N", 0.1667, 0.8333, 0.1853], ["N", 0.0, 0.0, 0.1853], ["N", 0.1667, 0.3333, 0.1853], ["N", 0.3333, 0.6667, 0.1853], ["N", 0.3333, 0.1667, 0.1853], ["N", 0.5, 0.5, 0.1853], ["N", 0.6667, 0.8333, 0.1853], ["N", 0.5, 0.0, 0.1853], ["N", 0.6667, 0.3333, 0.1853], ["N", 0.8333, 0.6667, 0.1853], ["N", 0.8333, 0.1667, 0.1853], ["Ga", 0.0, 0.5, 0.2283], ["Ga", 0.1667, 0.8333, 0.2283], ["Ga", 0.0, 0.0, 0.2283], ["Ga", 0.1667, 0.3333, 0.2283], ["Ga", 0.3333, 0.6667, 0.2283], ["Ga", 0.3333, 0.1667, 0.2283], ["Ga", 0.5, 0.5, 0.2283], ["Ga", 0.6667, 0.8333, 0.2283], ["Ga", 0.5, 0.0, 0.2283], ["Ga", 0.6667, 0.3333, 0.2283], ["Ga", 0.8333, 0.6667, 0.2283], ["Ga", 0.8333, 0.1667, 0.2283], ["N", 0.1667, 0.6667, 0.2424], ["N", 0.3333, 1.0, 0.2424], ["N", 0.1667, 0.1667, 0.2424], ["N", 0.3333, 0.5, 0.2424], ["N", 0.5, 0.8333, 0.2424], ["N", 0.5, 0.3333, 0.2424], ["N", 0.6667, 0.6667, 0.2424], ["N", 0.8333, 1.0, 0.2424], ["N", 0.6667, 0.1667, 0.2424], ["N", 0.8333, 0.5, 0.2424], ["N", 0.0, 0.8333, 0.2424], ["N", 1.0, 0.3333, 0.2424], ["H", 0.3333, 1.0, 0.2648], ["H", 0.1667, 0.1667, 0.2648], ["H", 0.3333, 0.5, 0.2648], ["H", 0.5, 0.8333, 0.2648], ["H", 0.6667, 0.6667, 0.2648], ["H", 0.6667, 0.1667, 0.2648], ["H", 0.8333, 0.5, 0.2648], ["H", 0.0, 0.8333, 0.2648], ["H", 1.0, 0.3333, 0.2648], ["O", 0.8272, 0.7739, 0.9009], ["Tm", 0.3943, 0.4608, 0.8031], ["Tm", 0.0181, 0.2975, 0.7485], ["O", 0.9601, 0.5749, 0.8367], ["Tm", 0.1808, 0.6764, 0.9352], ["O", 0.015, 0.5356, 0.6569], ["Tm", 0.6573, 0.6705, 0.9314], ["O", 0.4862, 0.6189, 0.8362], ["O", 0.2462, 0.399, 0.7671], ["O", 0.7759, 0.2628, 0.8347], ["O", 0.2997, 0.3322, 0.9005], ["O", 0.3389, 0.8584, 0.9066], ["O", 0.46, 0.1747, 0.9049], ["Tm", 0.6466, 0.1384, 0.6824], ["Tm", 0.1642, 0.3118, 0.862], ["O", 0.6555, 0.9132, 0.787], ["O", 0.1592, 0.856, 0.6563], ["O", 0.1314, 0.9851, 0.9079], ["Tm", 0.2641, 0.2263, 0.7491], ["O", 0.5516, 0.2019, 0.716], ["O", 0.4946, 0.4958, 0.9588], ["Tm", 0.6855, 0.7614, 0.8173], ["O", 0.1058, 0.976, 0.8362], ["Tm", 0.1192, 0.1559, 0.9297], ["O", 0.0055, 0.2298, 0.829], ["O", 0.5242, 0.1048, 0.7855], ["O", 0.8157, 0.6037, 0.7189], ["O", 0.9974, 0.6512, 0.9044], ["O", 0.854, 0.2188, 0.7788], ["Tm", 0.8561, 0.3337, 0.9377], ["O", 0.505, 0.4932, 0.6574], ["O", 0.774, 0.8313, 0.7181], ["Tm", 0.3279, 0.4992, 0.9328], ["O", 0.9954, 0.9881, 0.9588], ["O", 0.2026, 0.0333, 0.7675], ["O", 0.0685, 0.4928, 0.7718], ["O", 0.0167, 0.1073, 0.7507], ["Tm", 0.9563, 0.938, 0.8695], ["O", 0.8396, 0.1693, 0.6597], ["Tm", 0.6291, 0.2945, 0.8134], ["O", 0.159, 0.3301, 0.9576], ["O", 0.178, 0.3729, 0.6558], ["Tm", 0.6825, 0.6495, 0.6868], ["O", 0.1526, 0.4153, 0.7124], ["O", 0.4488, 0.3226, 0.7793], ["O", 0.2115, 0.5524, 0.9022], ["O", 0.8105, 0.659, 0.9602], ["O", 0.6876, 0.3335, 0.9599], ["O", 0.9956, 0.0175, 0.6586], ["Tm", 0.8142, 0.9806, 0.6833], ["O", 0.8413, 0.6731, 0.658], ["Tm", 0.676, 0.1825, 0.7506], ["Tm", 0.0123, 0.775, 0.8139], ["Tm", 0.39, 0.6748, 0.869], ["O", 0.3292, 0.6589, 0.9605], ["Tm", 0.8816, 0.0584, 0.799], ["O", 0.4569, 0.1495, 0.8432], ["Tm", 0.9542, 0.8848, 0.7468], ["O", 0.4799, 0.007, 0.9608], ["O", 0.527, 0.4666, 0.713], ["O", 0.6301, 0.4458, 0.8425], ["O", 0.4981, 0.6766, 0.9069], ["O", 0.1592, 0.8309, 0.9602], ["Tm", 0.1765, 0.0388, 0.6783], ["O", 0.0024, 0.1411, 0.8886], ["O", 0.8796, 0.8628, 0.7902], ["O", 0.6582, 0.0532, 0.8961], ["Tm", 0.5009, 0.3061, 0.6831], ["Tm", 0.3376, 0.4543, 0.6895], ["O", 0.8026, 0.1421, 0.9579], ["Tm", 0.0036, 0.3675, 0.6785], ["Tm", 0.617, 0.9636, 0.9383], ["Tm", 0.8257, 0.1512, 0.8661], ["O", 0.3877, 0.8018, 0.759], ["O", 0.2458, 0.8694, 0.8027], ["Tm", 0.048, 0.5367, 0.875], ["O", 0.6806, 0.0212, 0.7182], ["O", 0.3531, 0.1651, 0.6532], ["Tm", 0.9304, 0.5341, 0.7455], ["O", 0.5085, 0.9867, 0.6564], ["O", 0.6186, 0.4759, 0.9037], ["Tm", 0.7926, 0.5844, 0.8728], ["O", 0.7998, 0.9644, 0.8425], ["O", 0.6697, 0.3197, 0.6578], ["O", 0.0065, 0.7309, 0.7676], ["O", 0.6758, 0.8157, 0.6585], ["Tm", 0.623, 0.4884, 0.753], ["O", 0.4581, 0.8641, 0.8468], ["O", 0.4385, 0.6505, 0.7144], ["Tm", 0.4605, 0.3196, 0.8711], ["Tm", 0.3138, 0.0059, 0.9337], ["Tm", 0.459, 0.9042, 0.8017], ["Tm", 0.0167, 0.6984, 0.6845], ["Tm", 0.4714, 0.0166, 0.8762], ["O", 0.1038, 0.8966, 0.7141], ["Tm", 0.289, 0.0857, 0.8118], ["O", 0.0111, 0.5055, 0.9597], ["O", 0.6612, 0.8255, 0.9602], ["O", 0.1808, 0.5018, 0.8441], ["Tm", 0.5223, 0.3322, 0.9391], ["Tm", 0.2609, 0.5928, 0.7423], ["O", 0.9038, 0.3455, 0.8922], ["Tm", 0.5918, 0.8198, 0.7425], ["O", 0.1291, 0.6623, 0.7216], ["O", 0.84, 0.7413, 0.8428], ["O", 0.7416, 0.3989, 0.7714], ["O", 0.3202, 0.1769, 0.9584], ["Tm", 0.9787, 0.8079, 0.9346], ["O", 0.3085, 0.2915, 0.8354], ["O", 0.874, 0.3275, 0.7195], ["Tm", 0.9768, 0.3986, 0.8132], ["O", 0.2828, 0.2366, 0.7033], ["O", 0.5789, 0.6258, 0.7768], ["Tm", 0.2178, 0.8561, 0.7529]]}, "structure_after_r2scan": {"lattice_angstrom": [[9.567, 5.524, 0.0], [-9.567, 5.524, 0.0], [0.0, 0.0, 45.496]], "sites_fractional": [["Ga", 0.0021, 0.5091, 0.6168], ["Ga", 0.1702, 0.8425, 0.6166], ["Ga", 0.0002, 0.0034, 0.6174], ["Ga", 0.169, 0.3376, 0.617], ["Ga", 0.3357, 0.6693, 0.6093], ["Ga", 0.3412, 0.1699, 0.614], ["Ga", 0.5058, 0.5021, 0.6169], ["Ga", 0.6686, 0.8323, 0.6185], ["Ga", 0.4974, 0.9977, 0.6171], ["Ga", 0.6705, 0.3342, 0.6177], ["Ga", 0.8365, 0.6709, 0.618], ["Ga", 0.833, 0.1681, 0.6172], ["N", 0.1699, 0.673, 0.6024], ["N", 0.3362, 0.0009, 0.6009], ["N", 0.1692, 0.1705, 0.6031], ["N", 0.3378, 0.5022, 0.6023], ["N", 0.5049, 0.8335, 0.6022], ["N", 0.5071, 0.3388, 0.6018], ["N", 0.6697, 0.6691, 0.6029], ["N", 0.8331, 0.0019, 0.6034], ["N", 0.6673, 0.1662, 0.6028], ["N", 0.8347, 0.5035, 0.6029], ["N", 0.0004, 0.8377, 0.6025], ["N", 0.9999, 0.3377, 0.6036], ["Ga", 0.1654, 0.6677, 0.5589], ["Ga", 0.3338, 0.9997, 0.5591], ["Ga", 0.1664, 0.1665, 0.56], ["Ga", 0.3342, 0.4986, 0.559], ["Ga", 0.503, 0.8355, 0.5591], ["Ga", 0.5019, 0.3345, 0.5595], ["Ga", 0.6676, 0.6672, 0.5602], ["Ga", 0.8333, 0.0002, 0.5603], ["Ga", 0.6668, 0.167, 0.5601], ["Ga", 0.8326, 0.5004, 0.5602], ["Ga", 0.9993, 0.8338, 0.56], ["Ga", 0.9993, 0.3336, 0.5603], ["N", 0.0, 0.5, 0.5456], ["N", 0.1667, 0.8333, 0.5456], ["N", 0.0, 0.0, 0.5456], ["N", 0.1667, 0.3333, 0.5456], ["N", 0.3333, 0.6667, 0.5456], ["N", 0.3333, 0.1667, 0.5456], ["N", 0.5, 0.5, 0.5456], ["N", 0.6667, 0.8333, 0.5456], ["N", 0.5, 0.0, 0.5456], ["N", 0.6667, 0.3333, 0.5456], ["N", 0.8333, 0.6667, 0.5456], ["N", 0.8333, 0.1667, 0.5456], ["Ga", 0.0, 0.5, 0.5025], ["Ga", 0.1667, 0.8333, 0.5025], ["Ga", 0.0, 0.0, 0.5025], ["Ga", 0.1667, 0.3333, 0.5025], ["Ga", 0.3333, 0.6667, 0.5025], ["Ga", 0.3333, 0.1667, 0.5025], ["Ga", 0.5, 0.5, 0.5025], ["Ga", 0.6667, 0.8333, 0.5025], ["Ga", 0.5, 0.0, 0.5025], ["Ga", 0.6667, 0.3333, 0.5025], ["Ga", 0.8333, 0.6667, 0.5025], ["Ga", 0.8333, 0.1667, 0.5025], ["N", 0.1667, 0.6667, 0.4885], ["N", 0.3333, 1.0, 0.4885], ["N", 0.1667, 0.1667, 0.4885], ["N", 0.3333, 0.5, 0.4885], ["N", 0.5, 0.8333, 0.4885], ["N", 0.5, 0.3333, 0.4885], ["N", 0.6667, 0.6667, 0.4885], ["N", 0.8333, 1.0, 0.4885], ["N", 0.6667, 0.1667, 0.4885], ["N", 0.8333, 0.5, 0.4885], ["N", 0.0, 0.8333, 0.4885], ["N", 1.0, 0.3333, 0.4885], ["Ga", 0.1667, 0.6667, 0.4454], ["Ga", 0.3333, 1.0, 0.4454], ["Ga", 0.1667, 0.1667, 0.4454], ["Ga", 0.3333, 0.5, 0.4454], ["Ga", 0.5, 0.8333, 0.4454], ["Ga", 0.5, 0.3333, 0.4454], ["Ga", 0.6667, 0.6667, 0.4454], ["Ga", 0.8333, 1.0, 0.4454], ["Ga", 0.6667, 0.1667, 0.4454], ["Ga", 0.8333, 0.5, 0.4454], ["Ga", 0.0, 0.8333, 0.4454], ["Ga", 1.0, 0.3333, 0.4454], ["N", 0.0, 0.5, 0.4314], ["N", 0.1667, 0.8333, 0.4314], ["N", 0.0, 0.0, 0.4314], ["N", 0.1667, 0.3333, 0.4314], ["N", 0.3333, 0.6667, 0.4314], ["N", 0.3333, 0.1667, 0.4314], ["N", 0.5, 0.5, 0.4314], ["N", 0.6667, 0.8333, 0.4314], ["N", 0.5, 0.0, 0.4314], ["N", 0.6667, 0.3333, 0.4314], ["N", 0.8333, 0.6667, 0.4314], ["N", 0.8333, 0.1667, 0.4314], ["Ga", 0.0, 0.5, 0.3884], ["Ga", 0.1667, 0.8333, 0.3884], ["Ga", 0.0, 0.0, 0.3884], ["Ga", 0.1667, 0.3333, 0.3884], ["Ga", 0.3333, 0.6667, 0.3884], ["Ga", 0.3333, 0.1667, 0.3884], ["Ga", 0.5, 0.5, 0.3884], ["Ga", 0.6667, 0.8333, 0.3884], ["Ga", 0.5, 0.0, 0.3884], ["Ga", 0.6667, 0.3333, 0.3884], ["Ga", 0.8333, 0.6667, 0.3884], ["Ga", 0.8333, 0.1667, 0.3884], ["N", 0.1667, 0.6667, 0.3743], ["N", 0.3333, 1.0, 0.3743], ["N", 0.1667, 0.1667, 0.3743], ["N", 0.3333, 0.5, 0.3743], ["N", 0.5, 0.8333, 0.3743], ["N", 0.5, 0.3333, 0.3743], ["N", 0.6667, 0.6667, 0.3743], ["N", 0.8333, 1.0, 0.3743], ["N", 0.6667, 0.1667, 0.3743], ["N", 0.8333, 0.5, 0.3743], ["N", 0.0, 0.8333, 0.3743], ["N", 1.0, 0.3333, 0.3743], ["H", 0.3333, 1.0, 0.3519], ["H", 0.1667, 0.1667, 0.3519], ["H", 0.3333, 0.5, 0.3519], ["H", 0.5, 0.8333, 0.3519], ["H", 0.6667, 0.6667, 0.3519], ["H", 0.6667, 0.1667, 0.3519], ["H", 0.8333, 0.5, 0.3519], ["H", 0.0, 0.8333, 0.3519], ["H", 1.0, 0.3333, 0.3519], ["Ga", 0.9947, 0.4913, 0.0003], ["Ga", 0.1644, 0.8312, 0.0012], ["Ga", 0.9967, 0.9974, 0.9997], ["Ga", 0.1637, 0.3323, 0.9988], ["Ga", 0.3346, 0.6677, 0.0009], ["Ga", 0.3273, 0.1645, 0.9995], ["Ga", 0.4991, 0.5005, 0.0009], ["Ga", 0.6667, 0.8314, 0.0008], ["Ga", 0.497, 0.0002, 0.0005], ["Ga", 0.6706, 0.3295, 0.0005], ["Ga", 0.8292, 0.6623, 0.0006], ["Ga", 0.8281, 0.1567, 0.999], ["N", 0.163, 0.6625, 0.0137], ["N", 0.3293, 0.9996, 0.0142], ["N", 0.1641, 0.1663, 0.0138], ["N", 0.3314, 0.4982, 0.0141], ["N", 0.4996, 0.8342, 0.0144], ["N", 0.4999, 0.3308, 0.0126], ["N", 0.6642, 0.6639, 0.015], ["N", 0.8325, 0.9961, 0.0147], ["N", 0.6653, 0.1629, 0.0147], ["N", 0.8325, 0.4976, 0.0145], ["N", 0.9978, 0.8305, 0.0142], ["N", 0.9957, 0.3261, 0.0138], ["Ga", 0.166, 0.6659, 0.0569], ["Ga", 0.333, 0.0003, 0.0571], ["Ga", 0.1661, 0.1668, 0.0566], ["Ga", 0.3327, 0.4994, 0.0569], ["Ga", 0.5003, 0.8337, 0.0571], ["Ga", 0.5001, 0.3328, 0.0565], ["Ga", 0.6665, 0.6666, 0.0574], ["Ga", 0.8335, 1.0, 0.0571], ["Ga", 0.667, 0.1661, 0.0571], ["Ga", 0.8335, 0.5, 0.0571], ["Ga", 0.9995, 0.8333, 0.0569], ["Ga", 0.9994, 0.3318, 0.0566], ["N", 0.0, 0.5, 0.0712], ["N", 0.1667, 0.8333, 0.0712], ["N", 0.0, 0.0, 0.0712], ["N", 0.1667, 0.3333, 0.0712], ["N", 0.3333, 0.6667, 0.0712], ["N", 0.3333, 0.1667, 0.0712], ["N", 0.5, 0.5, 0.0712], ["N", 0.6667, 0.8333, 0.0712], ["N", 0.5, 0.0, 0.0712], ["N", 0.6667, 0.3333, 0.0712], ["N", 0.8333, 0.6667, 0.0712], ["N", 0.8333, 0.1667, 0.0712], ["Ga", 0.0, 0.5, 0.1142], ["Ga", 0.1667, 0.8333, 0.1142], ["Ga", 0.0, 0.0, 0.1142], ["Ga", 0.1667, 0.3333, 0.1142], ["Ga", 0.3333, 0.6667, 0.1142], ["Ga", 0.3333, 0.1667, 0.1142], ["Ga", 0.5, 0.5, 0.1142], ["Ga", 0.6667, 0.8333, 0.1142], ["Ga", 0.5, 0.0, 0.1142], ["Ga", 0.6667, 0.3333, 0.1142], ["Ga", 0.8333, 0.6667, 0.1142], ["Ga", 0.8333, 0.1667, 0.1142], ["N", 0.1667, 0.6667, 0.1282], ["N", 0.3333, 1.0, 0.1282], ["N", 0.1667, 0.1667, 0.1282], ["N", 0.3333, 0.5, 0.1282], ["N", 0.5, 0.8333, 0.1282], ["N", 0.5, 0.3333, 0.1282], ["N", 0.6667, 0.6667, 0.1282], ["N", 0.8333, 1.0, 0.1282], ["N", 0.6667, 0.1667, 0.1282], ["N", 0.8333, 0.5, 0.1282], ["N", 0.0, 0.8333, 0.1282], ["N", 1.0, 0.3333, 0.1282], ["Ga", 0.1667, 0.6667, 0.1713], ["Ga", 0.3333, 1.0, 0.1713], ["Ga", 0.1667, 0.1667, 0.1713], ["Ga", 0.3333, 0.5, 0.1713], ["Ga", 0.5, 0.8333, 0.1713], ["Ga", 0.5, 0.3333, 0.1713], ["Ga", 0.6667, 0.6667, 0.1713], ["Ga", 0.8333, 1.0, 0.1713], ["Ga", 0.6667, 0.1667, 0.1713], ["Ga", 0.8333, 0.5, 0.1713], ["Ga", 0.0, 0.8333, 0.1713], ["Ga", 1.0, 0.3333, 0.1713], ["N", 0.0, 0.5, 0.1853], ["N", 0.1667, 0.8333, 0.1853], ["N", 0.0, 0.0, 0.1853], ["N", 0.1667, 0.3333, 0.1853], ["N", 0.3333, 0.6667, 0.1853], ["N", 0.3333, 0.1667, 0.1853], ["N", 0.5, 0.5, 0.1853], ["N", 0.6667, 0.8333, 0.1853], ["N", 0.5, 0.0, 0.1853], ["N", 0.6667, 0.3333, 0.1853], ["N", 0.8333, 0.6667, 0.1853], ["N", 0.8333, 0.1667, 0.1853], ["Ga", 0.0, 0.5, 0.2283], ["Ga", 0.1667, 0.8333, 0.2283], ["Ga", 0.0, 0.0, 0.2283], ["Ga", 0.1667, 0.3333, 0.2283], ["Ga", 0.3333, 0.6667, 0.2283], ["Ga", 0.3333, 0.1667, 0.2283], ["Ga", 0.5, 0.5, 0.2283], ["Ga", 0.6667, 0.8333, 0.2283], ["Ga", 0.5, 0.0, 0.2283], ["Ga", 0.6667, 0.3333, 0.2283], ["Ga", 0.8333, 0.6667, 0.2283], ["Ga", 0.8333, 0.1667, 0.2283], ["N", 0.1667, 0.6667, 0.2424], ["N", 0.3333, 1.0, 0.2424], ["N", 0.1667, 0.1667, 0.2424], ["N", 0.3333, 0.5, 0.2424], ["N", 0.5, 0.8333, 0.2424], ["N", 0.5, 0.3333, 0.2424], ["N", 0.6667, 0.6667, 0.2424], ["N", 0.8333, 1.0, 0.2424], ["N", 0.6667, 0.1667, 0.2424], ["N", 0.8333, 0.5, 0.2424], ["N", 0.0, 0.8333, 0.2424], ["N", 1.0, 0.3333, 0.2424], ["H", 0.3333, 1.0, 0.2648], ["H", 0.1667, 0.1667, 0.2648], ["H", 0.3333, 0.5, 0.2648], ["H", 0.5, 0.8333, 0.2648], ["H", 0.6667, 0.6667, 0.2648], ["H", 0.6667, 0.1667, 0.2648], ["H", 0.8333, 0.5, 0.2648], ["H", 0.0, 0.8333, 0.2648], ["H", 1.0, 0.3333, 0.2648], ["O", 0.835, 0.7782, 0.9011], ["Tm", 0.3915, 0.4733, 0.8057], ["Tm", 0.0246, 0.3065, 0.7489], ["O", 0.9557, 0.5786, 0.8367], ["Tm", 0.1488, 0.6443, 0.9387], ["O", 0.0177, 0.5418, 0.657], ["Tm", 0.6674, 0.6732, 0.932], ["O", 0.4932, 0.6318, 0.8392], ["O", 0.2501, 0.4081, 0.7673], ["O", 0.7675, 0.2618, 0.8371], ["O", 0.3072, 0.3444, 0.902], ["O", 0.3898, 0.8842, 0.9036], ["O", 0.4621, 0.183, 0.9041], ["Tm", 0.6333, 0.1253, 0.6813], ["Tm", 0.1675, 0.3344, 0.8649], ["O", 0.6659, 0.9272, 0.7874], ["O", 0.1605, 0.863, 0.6558], ["O", 0.1379, 0.9884, 0.9078], ["Tm", 0.2738, 0.2392, 0.7488], ["O", 0.5476, 0.1964, 0.7153], ["O", 0.5003, 0.5011, 0.9593], ["Tm", 0.6903, 0.7731, 0.8188], ["O", 0.11, 0.9846, 0.8356], ["Tm", 0.1316, 0.1624, 0.9304], ["O", 0.01, 0.2433, 0.8306], ["O", 0.5309, 0.1195, 0.7849], ["O", 0.8235, 0.6196, 0.7193], ["O", 0.0078, 0.6603, 0.9052], ["O", 0.8601, 0.2293, 0.7798], ["Tm", 0.8297, 0.2947, 0.9339], ["O", 0.5097, 0.4989, 0.6576], ["O", 0.777, 0.8388, 0.7187], ["Tm", 0.3381, 0.5111, 0.9334], ["O", 0.0057, 0.995, 0.9596], ["O", 0.2111, 0.0455, 0.7671], ["O", 0.0733, 0.5031, 0.7723], ["O", 0.0235, 0.1156, 0.7506], ["Tm", 0.9692, 0.947, 0.8702], ["O", 0.8362, 0.1701, 0.6596], ["Tm", 0.634, 0.3084, 0.8133], ["O", 0.1752, 0.3401, 0.9582], ["O", 0.1768, 0.3771, 0.656], ["Tm", 0.6859, 0.6571, 0.6878], ["O", 0.1563, 0.4253, 0.7122], ["O", 0.4521, 0.3366, 0.7815], ["O", 0.2281, 0.5713, 0.9019], ["O", 0.819, 0.6626, 0.9607], ["O", 0.6827, 0.3243, 0.9596], ["O", 0.0004, 0.0243, 0.6584], ["Tm", 0.8225, 0.9894, 0.6843], ["O", 0.8422, 0.6763, 0.6582], ["Tm", 0.6837, 0.1931, 0.7499], ["Tm", 0.0178, 0.785, 0.8134], ["Tm", 0.4074, 0.708, 0.8711], ["O", 0.3295, 0.6666, 0.9605], ["Tm", 0.891, 0.0681, 0.7996], ["O", 0.4617, 0.1672, 0.8426], ["Tm", 0.96, 0.8916, 0.7468], ["O", 0.4785, 0.999, 0.9605], ["O", 0.5301, 0.4714, 0.7145], ["O", 0.6309, 0.4597, 0.8421], ["O", 0.5175, 0.7113, 0.9096], ["O", 0.1631, 0.8259, 0.9594], ["Tm", 0.1832, 0.0477, 0.6782], ["O", 0.013, 0.1478, 0.8896], ["O", 0.8853, 0.8694, 0.7904], ["O", 0.6883, 0.0982, 0.902], ["Tm", 0.5074, 0.3135, 0.6836], ["Tm", 0.3403, 0.4622, 0.6895], ["O", 0.8043, 0.1315, 0.9592], ["Tm", 0.0002, 0.3716, 0.6791], ["Tm", 0.5818, 0.923, 0.9341], ["Tm", 0.839, 0.1588, 0.8665], ["O", 0.3965, 0.8127, 0.7592], ["O", 0.2548, 0.8827, 0.8031], ["Tm", 0.0639, 0.5575, 0.8738], ["O", 0.6865, 0.0299, 0.7182], ["O", 0.3634, 0.1693, 0.6532], ["Tm", 0.935, 0.5437, 0.7456], ["O", 0.494, 0.9701, 0.6558], ["O", 0.622, 0.4827, 0.9039], ["Tm", 0.7967, 0.5916, 0.8722], ["O", 0.8116, 0.9743, 0.8432], ["O", 0.672, 0.3167, 0.6578], ["O", 0.017, 0.7434, 0.7673], ["O", 0.683, 0.8255, 0.659], ["Tm", 0.6248, 0.5035, 0.755], ["O", 0.4981, 0.8971, 0.8466], ["O", 0.4462, 0.6581, 0.7148], ["Tm", 0.4613, 0.3322, 0.8711], ["Tm", 0.3218, 0.0003, 0.9315], ["Tm", 0.47, 0.9218, 0.8016], ["Tm", 0.0217, 0.707, 0.6847], ["Tm", 0.5123, 0.0566, 0.8747], ["O", 0.1112, 0.9055, 0.7139], ["Tm", 0.2933, 0.0992, 0.8119], ["O", 0.989, 0.4722, 0.9596], ["O", 0.6623, 0.8236, 0.9609], ["O", 0.192, 0.5212, 0.8421], ["Tm", 0.5215, 0.3334, 0.9393], ["Tm", 0.2665, 0.6021, 0.7428], ["O", 0.9419, 0.3596, 0.8904], ["Tm", 0.5978, 0.8282, 0.7435], ["O", 0.1346, 0.6709, 0.7217], ["O", 0.8475, 0.7519, 0.8431], ["O", 0.7456, 0.4112, 0.7714], ["O", 0.3232, 0.1696, 0.958], ["Tm", 0.9862, 0.8172, 0.9351], ["O", 0.3056, 0.3035, 0.8372], ["O", 0.8783, 0.3379, 0.7205], ["Tm", 0.9787, 0.4072, 0.8136], ["O", 0.2875, 0.2464, 0.7026], ["O", 0.5761, 0.6399, 0.7781], ["Tm", 0.2274, 0.8686, 0.7527]]}, "definitions": "The barrier for holes is the channel's valence edge less the insulator's, and that for electrons is the insulator's conduction edge less the channel's. By our own rule, the glass's valence edge passes over one filled level for every 20 anions, which in oxides usually puts it 0.2 to 0.7 eV under the highest, and with nitrogen can put it further. Its conduction edge passes over up to as many empty levels that are spread over fewer than ten atoms.", "run_times": ["r²SCAN and HSE06 on the channel's crystal in our DFT code (4 atoms): 11 s on 16 vCPUs (Intel Xeon).", "melt, quench and vibrations of the glass with PET-MAD, 6 runs (100 atoms): 1,040 to 2,305 s each on 4 vCPUs (AMD EPYC, Intel Xeon).", "r²SCAN relaxation of the glass in our DFT code, 6 runs (100 atoms): 101 to 878 s each on 16 vCPUs (AMD EPYC, Intel Xeon).", "levels of the glass in our DFT code, once with HSE06 and twice with dielectric-dependent PBE0, 6 runs (100 atoms): 205 to 472 s each on 16 vCPUs (AMD EPYC, Intel Xeon).", "melt and quench of the insulator on the channel with PET-MAD, 10 runs (282 atoms): 677 to 1,463 s each on 16 vCPUs (AMD EPYC, Intel Xeon).", "r²SCAN relaxation of the stack in our DFT code, 10 runs (372 atoms): 335 to 984 s each on 16 vCPUs (AMD EPYC, Intel Xeon)."]}